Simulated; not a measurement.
{"formula": "Pt5ZnBi", "space_group": "P4/mmm", "property": "relaxed structure and formation energy", "method": {"name": "r²SCAN", "program": "dft", "known_error": "On alloys and other crystals with few anions or none in our tests, it missed measured formation enthalpies by 0.05 eV per atom and volumes by 1.5% on average. Its competing phases and elements may have used any of our builds. Put on one zero, their energies agreed within 0.13 meV per atom in nine of ten, but about one magnetic run in fifty ended in another state."}, "notes": ["A learned potential took the relaxation's first steps, and DFT finished it. No distortion of lower symmetry was looked for, except any that an order of spins or orbitals brings, so the crystal may be unstable against one.", "The values with spin–orbit coupling rest on a further run, with no atom moved. All the others leave it out. In our tests on four compounds of Pb, formation energies lay 0.12 eV per atom below measured enthalpies on average without the coupling, and 0.03 below with it.", "The hull is built from a list of measured and predicted phases of these elements, in the same method. Most of those were relaxed by a learned potential and then loosely by DFT, which in a few left the potential's cell as it was.", "In our tests the cohesive energies of 22 transition metals missed by 0.4 eV per atom on average, and a compound carries its elements' errors in proportion.", "Without spin–orbit coupling, which lowers free atoms of Tl, Pb, Bi and Po, the cohesive energy is too high.", "The states at the Fermi level are averaged over about 0.1 eV.", "A label such as Pt1 counts that element's sites, in the structure's order.", "The formation energy is relative to fcc Pt, hcp Zn and rhombohedral Bi.", "Our list of phases has no other structure of this formula, so none was compared."], "values": {"formation_energy_eV_per_atom": -0.244, "energy_above_hull_meV_per_atom": 53, "cohesive_energy_eV_per_atom": 4.84, "band_gap_eV": 0.0, "states_at_fermi_level_per_eV_per_atom": 0.48, "unenhanced_sommerfeld_coefficient_mJ_per_K2_per_mol_of_atoms": 1.13, "density_g_per_cm3": 17.08, "volume_Å3_per_atom": 17.36, "magnetic_order": "none", "formation_energy_with_spin_orbit_eV_per_atom": -0.182, "band_gap_with_spin_orbit_eV": 0.0, "states_at_fermi_level_with_spin_orbit_per_eV_per_atom": 0.51, "dimensions_of_bonding": 3, "is_polar": false, "nearest_neighbours_Å": {"Pt–Pt": 2.75, "Pt–Zn": 2.75, "Pt–Bi": 2.82}, "neighbours": {"Pt1": "8 Pt at 2.75 Å and 4 Zn at 2.78 Å [cuboctahedron]", "Pt2": "6 Pt (2 at 2.75 and 4 at 2.78 Å), 2 Zn at 2.75 Å and 2 Bi at 2.82 Å", "Zn": "12 Pt (8 at 2.75 and 4 at 2.78 Å) [cuboctahedron]", "Bi": "8 Pt at 2.82 Å"}, "shortest_distances_of_other_pairs_Å": {"Zn–Zn": 3.93, "Bi–Bi": 3.93}, "lowest_mixture_of_other_formulas": [{"formula": "Pt5Zn", "space_group": "Cmmm", "share_of_atoms": 0.429, "formation_energy_eV_per_atom": -0.267, "structure_is_from": "Alexandria"}, {"formula": "PtBi", "space_group": "P6_3/mmc", "share_of_atoms": 0.286, "formation_energy_eV_per_atom": -0.277, "structure_is_from": "the Materials Project"}, {"formula": "Pt3Zn", "space_group": "Pm-3m", "share_of_atoms": 0.286, "formation_energy_eV_per_atom": -0.364, "structure_is_from": "the Materials Project"}], "energy_above_that_mixture_meV_per_atom": 53}, "structure": {"cell": {"a": 3.926, "c": 7.886}, "sites": [["Pt", "1a", 0, 0, 0], ["Pt", "4i", 0, 0.5, 0.2435], ["Zn", "1c", 0.5, 0.5, 0], ["Bi", "1b", 0, 0, 0.5]], "relaxed_in": "r²SCAN", "before_relaxation": {"source": "a calculated one from the Alexandria database", "space_group": "P4/mmm", "cell": {"a": 3.96, "c": 7.971}, "sites": [["Pt", "1a", 0, 0, 0], ["Pt", "4i", 0, 0.5, 0.243], ["Zn", "1c", 0.5, 0.5, 0], ["Bi", "1b", 0, 0, 0.5]]}}, "notes_on_the_results": {"notes": ["The relaxed crystal is itself among the listed phases, one built by analogy with a form of Pt₅ZnAs.", "No lower state came from starting with parallel spins."]}, "run_times": {"relaxation_and_ground_state": ["The learned potential PET-MAD, first guess at the structure, which DFT may not use (7 atoms): 12 s on 4 vCPUs (AMD EPYC).", "r²SCAN single point, 5 runs (7 atoms): from 7 s (294 k-points, light settings) to 12 s (810 k-points) on 4 vCPUs (AMD EPYC), summing to 49 s.", "r²SCAN relaxation (7 atoms, 294 k-points, 6 steps): 12 s on 4 vCPUs (AMD EPYC).", "r²SCAN relaxation (7 atoms, 810 k-points, 4 steps): 8 s on 16 vCPUs (AMD EPYC).", "r²SCAN single point with band energies (7 atoms, 384 k-points, bands at 186 k-points): 12 s on 4 vCPUs (AMD EPYC).", "r²SCAN single point with density of states (7 atoms, 144 k-points, 1,152-point k-mesh for the density of states): 12 s on 4 vCPUs (AMD EPYC).", "r²SCAN+SOC single point with density of states (7 atoms, 144 k-points, 1,152-point k-mesh for the density of states): 14 s on 16 vCPUs (AMD EPYC).", "Together these used 12 vCPU-minutes."]}}